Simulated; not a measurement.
{"formula": "LiSbO3", "space_group": "Pnna", "property": "band gap", "method": {"name": "HSE06, without phonons or spin–orbit coupling, but for the values that name the coupling", "program": "dft"}, "notes": ["The change that spin–orbit coupling makes to the gap is from HSE06 made self-consistent with it."], "values": {"band_gap_eV": 4.28, "gap_type": "direct", "valence_top_at": "Γ", "conduction_bottom_at": "Γ", "least_direct_gap_eV": 4.28, "band_gap_with_spin_orbit_eV": 4.29, "least_direct_gap_with_spin_orbit_eV": 4.29}, "structure": {"cell": {"a": 5.197, "b": 4.892, "c": 8.522}, "sites": [["Li", "4c", 0.25, 0, 0.1919], ["Sb", "4c", 0.25, 0, 0.5948], ["O", "4d", 0.5915, 0.25, 0.25], ["O", "8e", 0.0752, 0.2071, 0.4192]], "relaxed_in": "r²SCAN", "starting_structure": "a measured one from the Crystallography Open Database"}, "ground_state": {"method": "r²SCAN", "program": "dft", "energy_above_hull_meV_per_atom": 0, "band_gap_eV": 3.18, "band_gap_with_spin_orbit_eV": 3.19, "magnetic_order": "none"}, "notes_on_the_results": {"on_the_method": {"known_error": "In our tests on crystals other than halides to which it gave 4 to 6 eV, HSE06 missed 14 measured band gaps by 0.4 eV on average, nearly always too narrow, and 28 edges of absorption by as much, either way."}}, "run_times": {"this_property": ["HSE06 single point with band energies (20 atoms, 24 k-points, bands at 4 k-points): 15 s on 16 vCPUs (AMD EPYC).", "HSE06 single point (20 atoms, 18 k-points): 9 s on 16 vCPUs (AMD EPYC).", "HSE06+SOC single point (20 atoms, 18 k-points): 48 s on 16 vCPUs (AMD EPYC).", "Together these used 19 vCPU-minutes."]}}